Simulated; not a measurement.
{"material": "amorphous SiO₂/largely crystalline HfO₂ with an oxide layer of 75% Sr and 25% Y", "family": "dipole layers between amorphous silica and largely crystalline hafnia", "design": {"dopant": "Y", "codopant": "Sr", "share": 75}, "added_cations_1e14_per_cm2": {"Sr": 5.44, "Y": 1.81}, "method": "Learned potentials made this structure. NEP89 quenched the two films, and PET-MAD relaxed them, and then, with every mass set to 25 u, melted the middle of the stack at 5000 K, held it at 3200 K for 4.5 ps, cooled it to 1400 K in 9 ps and then to 100 K, and relaxed it. r²SCAN at 500 eV (PAW, Γ point, dipole correction) then relaxed it for up to 12 steps, towards 0.12 eV/Å. Atoms tagged 0 stayed where the potentials put them, and those tagged 2 moved as one body. The undoped stacks' and crystalline oxides' values were calculated beforehand in the DFT code, with the same PAW files. A threshold shift is the vacuum step of a blank, which is the same stack with a layer of HfO₂, less this stack's.", "check_against_measurements": "This method missed its check: for six elements, differences between mean shifts were 0.32 V off, where 0.25 was allowed and predicting no change gives 0.44. That supports a large change's direction, and not its size. The other quantities are unchecked. Measured with Sr alone, in other stacks: the most negative of five caps of unknown dose (Kirsch et al., Applied Physics Letters, 2008), whose shifts were 0.25 to 0.6 V in size (Sivasubramani et al., VLSI Symposium 2007). Measured with Y alone, in other stacks: −0.14 V for 0.1 nm of its oxide, and −0.22 V for 0.7 nm (Zheng et al., IEEE Transactions on Electron Devices, 2022).", "limits": "There is no silicon channel, gate metal or fixed charge, and the layer was put at the interface by hand. The potentials have no explicit long-range electrostatics. PET-MAD's energies favour large dipoles more than r²SCAN's do, so it probably exaggerates differences between layers. The slab's free faces can set its gap. The melt's height is fixed by an assumed volume for each oxide, which the added thickness mostly repeats.", "note": "This is one small glass. Its step scatters from glass to glass by 0.6 to 1.2 V, depending on the layer, so only the mean of many is a prediction. A state's shares are as the DFT code divides it among the atoms, and another division would give other shares.", "zero_of_the_shifts": "The blank only adds HfO₂ to HfO₂, which should shift nothing, yet its vacuum step lies 0.26 ± 0.05 V from that of the stack with no layer, for an unknown cause. So the zero of these shifts is unsure by about that much, and those from the blank were mostly more negative than the measured ones.", "threshold_shift_of_all_cells_V": {"mean": -1.021, "standard_error": 0.069, "cells": 126, "mean_from_the_stack_with_no_layer": -0.76}, "r2SCAN": {"vacuum_step_hafnia_less_silica_eV": -0.253, "slab_gap_eV": 4.156, "highest_filled_state_shares": {"O": 0.93, "Si": 0.0, "Hf": 0.04, "Sr": 0.03, "Y": 0.0}, "lowest_empty_state_shares": {"O": 0.69, "Si": 0.18, "Hf": 0.02, "Sr": 0.09, "Y": 0.02}, "threshold_shift_V": -1.318, "largest_force_left_eV_per_angstrom": 0.097, "dopants": {"Sr": {"effective_coordination_number": 5.29, "oxygen_bond_angstrom": 2.518, "share_of_its_oxygens_on_Si": 0.42, "share_of_its_oxygens_on_Hf": 0.54}, "Y": {"effective_coordination_number": 5.02, "oxygen_bond_angstrom": 2.244, "share_of_its_oxygens_on_Si": 0.3, "share_of_its_oxygens_on_Hf": 0.6}}, "Si_O_Si_bridges": 45, "oxygens_on_one_Si": 6, "O_O_bonds": 0}, "structure_from_the_learned_potentials": {"cell_angstrom": [10.5, 10.5, 29.0], "elements": "O Si Si O O Si Si O O Si O O O O O O Si Si O O O O O Si O O O O O Si O O Si Si Si O O O O O Si O Si O O Si O Si O O O O O O Si Si Si O Si O Si O O O O O Si Si Si O O O O O O O Hf O O Hf Hf O Hf O Hf O O Hf O O O Hf O O Hf O Hf O O Hf O O O O Hf O O O Hf Hf O O O Hf O Hf O Hf O O O Hf O Hf O Hf O O O Hf O O Hf O O Hf O Hf O O O Hf O O Sr O O O Y Sr Sr O Y O O Sr O O O Sr Sr", "tags": "01110110100100100000110011110000010110001101001101000110001101001101100012212112121121211212222111121122221221122221211121122112121112212211212211111111111111111", "positions_angstrom": [[3.617, 1.126, 7.531], [0.1, 1.448, 11.861], [6.645, 1.357, 10.965], [7.976, 0.792, 10.322], [2.63, 7.328, 5.705], [6.961, 5.8, 12.008], [3.091, 1.644, 11.608], [6.095, 4.151, 5.942], [9.156, 8.973, 13.66], [1.507, 3.139, 6.327], [9.418, 0.23, 6.159], [1.97, 8.011, 10.259], [2.141, 4.634, 6.088], [0.182, 6.115, 6.15], [6.152, 2.709, 10.228], [10.441, 2.784, 5.995], [6.279, 2.517, 6.132], [1.749, 6.162, 6.481], [7.219, 9.412, 7.01], [8.988, 1.961, 8.081], [5.247, 9.662, 13.659], [6.24, 4.43, 12.578], [2.459, 2.173, 5.431], [8.832, 9.543, 7.111], [5.959, 6.352, 10.85], [3.322, 0.174, 12.265], [9.352, 8.078, 11.023], [0.404, 6.041, 10.92], [9.32, 8.074, 6.715], [2.61, 7.685, 8.8], [4.846, 8.746, 6.472], [6.202, 2.205, 7.731], [6.778, 5.261, 6.932], [10.029, 8.859, 12.333], [9.443, 6.507, 7.086], [10.377, 1.595, 10.232], [6.791, 1.872, 12.505], [1.699, 2.822, 7.922], [9.465, 6.393, 8.718], [7.808, 2.2, 5.68], [1.631, 7.033, 11.542], [5.578, 0.168, 11.054], [3.26, 8.761, 6.248], [0.911, 8.015, 12.674], [5.09, 1.649, 5.415], [9.194, 1.832, 6.457], [4.203, 2.669, 12.194], [4.733, 9.782, 12.157], [9.324, 9.931, 8.61], [8.374, 5.583, 11.125], [3.969, 6.852, 9.114], [2.619, 8.9, 7.726], [6.53, 4.688, 8.432], [4.509, 8.411, 11.304], [5.643, 2.979, 12.97], [3.077, 2.262, 8.558], [6.088, 8.315, 7.378], [6.265, 6.781, 6.887], [9.447, 6.564, 10.361], [1.622, 2.116, 12.143], [3.602, 1.123, 5.9], [2.974, 1.591, 10.011], [8.343, 5.433, 6.588], [1.749, 6.509, 8.088], [0.068, 10.344, 12.0], [2.504, 6.027, 12.377], [5.746, 3.326, 8.809], [9.223, 0.924, 9.3], [5.126, 7.491, 10.106], [5.972, 8.356, 9.01], [3.092, 10.142, 5.398], [4.138, 3.494, 8.659], [1.218, 7.659, 17.677], [0.263, 7.802, 21.579], [0.312, 9.553, 23.534], [9.041, 4.418, 17.855], [1.678, 9.552, 22.059], [10.388, 6.023, 14.865], [2.748, 9.304, 15.974], [6.927, 2.545, 22.077], [10.465, 7.776, 19.289], [5.516, 0.8, 21.589], [7.851, 2.614, 18.031], [6.66, 2.56, 19.947], [9.518, 4.296, 23.169], [3.772, 7.835, 18.014], [8.371, 9.549, 23.599], [10.443, 4.361, 19.461], [3.94, 0.794, 17.674], [8.038, 4.295, 21.79], [1.344, 0.795, 17.93], [6.927, 6.046, 22.077], [3.114, 9.55, 23.593], [8.372, 6.049, 23.599], [1.678, 2.551, 22.056], [6.652, 9.522, 19.928], [5.124, 7.848, 19.568], [3.836, 4.301, 17.918], [8.63, 2.111, 16.308], [6.93, 9.547, 22.072], [1.385, 9.459, 19.837], [4.099, 6.022, 19.719], [5.557, 2.545, 23.549], [5.511, 4.294, 21.591], [1.677, 6.052, 22.058], [2.793, 7.802, 21.775], [9.348, 6.103, 19.673], [8.041, 7.797, 21.785], [9.517, 7.798, 23.169], [5.212, 4.235, 19.512], [6.63, 5.981, 19.886], [5.512, 7.79, 21.59], [8.371, 2.545, 23.602], [9.519, 0.798, 23.168], [5.558, 6.043, 23.549], [2.701, 6.035, 18.186], [0.261, 4.3, 21.577], [5.325, 0.817, 19.436], [2.346, 2.681, 16.081], [1.268, 4.358, 17.963], [0.314, 2.551, 23.534], [2.692, 9.621, 18.044], [6.472, 4.155, 17.891], [4.26, 4.299, 23.171], [5.556, 9.547, 23.54], [2.636, 2.551, 18.049], [1.375, 6.112, 19.863], [2.795, 0.799, 21.773], [9.414, 9.729, 19.101], [4.26, 7.798, 23.171], [4.101, 9.666, 19.642], [3.1, 6.208, 16.046], [0.169, 0.789, 19.514], [2.791, 4.304, 21.775], [0.313, 6.049, 23.535], [7.71, 9.364, 17.991], [0.266, 0.805, 21.577], [4.261, 0.798, 23.169], [7.497, 9.261, 15.994], [1.399, 2.574, 19.902], [8.044, 0.797, 21.782], [7.739, 6.019, 18.133], [3.114, 2.55, 23.586], [3.114, 6.052, 23.59], [0.632, 4.49, 12.795], [8.982, 7.643, 17.698], [7.247, 6.712, 13.272], [6.811, 0.778, 17.986], [1.568, 7.443, 15.377], [0.002, 3.654, 16.01], [5.185, 8.185, 15.778], [6.389, 7.829, 18.033], [8.464, 7.27, 14.996], [9.747, 2.279, 12.914], [4.13, 2.478, 19.609], [3.579, 0.942, 15.057], [5.408, 2.694, 14.516], [7.026, 6.154, 16.178], [9.416, 2.384, 19.309], [7.98, 0.666, 14.472], [5.065, 4.628, 15.856]]}, "structure_after_r2SCAN": {"cell_angstrom": [10.5, 10.5, 29.0], "elements": "O Si Si O O Si Si O O Si O O O O O O Si Si O O O O O Si O O O O O Si O O Si Si Si O O O O O Si O Si O O Si O Si O O O O O O Si Si Si O Si O Si O O O O O Si Si Si O O O O O O O Hf O O Hf Hf O Hf O Hf O O Hf O O O Hf O O Hf O Hf O O Hf O O O O Hf O O O Hf Hf O O O Hf O Hf O Hf O O O Hf O Hf O Hf O O O Hf O O Hf O O Hf O Hf O O O Hf O O Sr O O O Y Sr Sr O Y O O Sr O O O Sr Sr", "tags": "01110110100100100000110011110000010110001101001101000110001101001101100012212112121121211212222111121122221221122221211121122112121112212211212211111111111111111", "positions_angstrom": [[3.617, 1.126, 7.531], [0.02, 1.467, 11.874], [6.619, 1.31, 10.872], [7.962, 0.755, 10.268], [2.63, 7.328, 5.705], [6.859, 5.708, 11.922], [3.047, 1.536, 11.544], [6.095, 4.151, 5.942], [9.089, 8.714, 13.677], [1.507, 3.139, 6.327], [9.418, 0.23, 6.159], [1.945, 8.05, 10.225], [2.141, 4.634, 6.088], [0.182, 6.115, 6.15], [6.169, 2.706, 10.208], [10.441, 2.784, 5.995], [6.279, 2.517, 6.132], [1.749, 6.162, 6.481], [7.219, 9.412, 7.01], [8.988, 1.961, 8.081], [5.276, 9.676, 13.487], [6.201, 4.312, 12.542], [2.459, 2.173, 5.431], [8.832, 9.543, 7.111], [5.88, 6.159, 10.701], [3.289, 0.04, 12.114], [9.287, 8.055, 10.987], [0.391, 6.045, 10.94], [9.32, 8.074, 6.715], [2.61, 7.685, 8.8], [4.846, 8.746, 6.472], [6.202, 2.205, 7.731], [6.778, 5.261, 6.932], [9.904, 8.82, 12.325], [9.443, 6.507, 7.086], [10.385, 1.544, 10.229], [6.761, 1.756, 12.419], [1.699, 2.822, 7.922], [9.465, 6.393, 8.718], [7.808, 2.2, 5.68], [1.585, 7.089, 11.504], [5.524, 0.141, 10.871], [3.26, 8.761, 6.248], [0.868, 8.107, 12.588], [5.09, 1.649, 5.415], [9.194, 1.832, 6.457], [4.166, 2.587, 12.065], [4.738, 9.742, 12.001], [9.324, 9.931, 8.61], [8.313, 5.56, 11.096], [3.969, 6.852, 9.114], [2.619, 8.9, 7.726], [6.53, 4.688, 8.432], [4.556, 8.322, 11.265], [5.605, 2.84, 12.887], [3.077, 2.262, 8.558], [6.088, 8.315, 7.378], [6.265, 6.781, 6.887], [9.416, 6.523, 10.369], [1.606, 1.948, 12.158], [3.602, 1.123, 5.9], [2.904, 1.54, 9.96], [8.343, 5.433, 6.588], [1.749, 6.509, 8.088], [-0.27, 10.391, 12.113], [2.532, 6.202, 12.397], [5.746, 3.326, 8.809], [9.228, 0.916, 9.29], [5.151, 7.42, 10.066], [5.972, 8.356, 9.01], [3.092, 10.142, 5.398], [4.138, 3.494, 8.659], [0.787, 7.376, 17.207], [-0.236, 7.386, 21.111], [-0.188, 9.137, 23.065], [8.574, 3.984, 17.413], [1.178, 9.136, 21.59], [10.14, 5.759, 14.464], [2.508, 8.974, 15.537], [6.427, 2.129, 21.609], [10.025, 7.375, 18.842], [5.016, 0.384, 21.12], [7.384, 2.206, 17.624], [6.166, 2.139, 19.48], [9.019, 3.88, 22.701], [3.317, 7.405, 17.551], [7.871, 9.133, 23.131], [9.97, 3.937, 18.989], [3.484, 0.447, 17.264], [7.538, 3.879, 21.322], [0.884, 0.374, 17.452], [6.427, 5.63, 21.609], [2.614, 9.134, 23.125], [7.873, 5.633, 23.131], [1.178, 2.135, 21.588], [6.159, 9.108, 19.474], [4.644, 7.41, 19.104], [3.363, 3.897, 17.464], [8.269, 1.621, 15.989], [6.43, 9.131, 21.604], [0.918, 9.06, 19.386], [3.598, 5.602, 19.256], [5.057, 2.129, 23.081], [5.011, 3.878, 21.122], [1.177, 5.636, 21.59], [2.293, 7.386, 21.306], [8.877, 5.689, 19.222], [7.542, 7.381, 21.317], [9.017, 7.382, 22.7], [4.718, 3.827, 19.067], [6.131, 5.577, 19.453], [5.013, 7.374, 21.122], [7.872, 2.129, 23.134], [9.019, 0.382, 22.7], [5.058, 5.627, 23.081], [2.222, 5.624, 17.706], [-0.238, 3.884, 21.109], [4.826, 0.43, 18.979], [1.91, 2.308, 15.617], [0.789, 3.942, 17.487], [-0.186, 2.135, 23.066], [2.257, 9.214, 17.603], [6.015, 3.776, 17.476], [3.76, 3.883, 22.703], [5.056, 9.131, 23.072], [2.146, 2.168, 17.601], [0.888, 5.725, 19.364], [2.295, 0.383, 21.304], [8.952, 9.32, 18.683], [3.76, 7.382, 22.703], [3.632, 9.251, 19.167], [2.63, 5.786, 15.592], [-0.292, 0.38, 19.046], [2.291, 3.888, 21.307], [-0.187, 5.633, 23.067], [7.238, 8.961, 17.644], [-0.234, 0.389, 21.109], [3.762, 0.382, 22.701], [7.085, 8.834, 15.661], [0.912, 2.165, 19.423], [7.544, 0.381, 21.314], [7.291, 5.593, 17.742], [2.615, 2.134, 23.117], [2.614, 5.636, 23.122], [0.923, 4.409, 12.843], [8.55, 7.234, 17.277], [6.935, 6.759, 13.094], [6.327, 0.361, 17.534], [1.267, 7.226, 14.942], [-0.51, 3.195, 15.479], [4.919, 7.78, 15.264], [5.943, 7.385, 17.594], [8.249, 6.959, 14.856], [9.762, 2.47, 12.838], [3.626, 2.09, 19.181], [3.356, 0.642, 14.791], [5.271, 2.444, 14.382], [6.703, 5.735, 15.76], [8.928, 1.964, 18.902], [7.552, 0.184, 14.276], [4.666, 4.378, 15.519]]}, "run_times": ["melt and quench of 2 cells with the learned potential PET-MAD, 64 runs (161 atoms): 2,506 to 7,075 s each on 4 vCPUs (AMD EPYC, Intel Xeon).", "r²SCAN relaxation, 128 runs (161 atoms): 135 to 1,122 s each on 16 vCPUs (AMD EPYC, Intel Xeon).", "HSE06 single point, 4 runs (161 atoms): 545 to 1,214 s each on 16 vCPUs (AMD EPYC, Intel Xeon)."]}